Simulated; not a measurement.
{"formula": "BiSeCl", "space_group": "Pnma", "property": "effective masses", "method": {"name": "r²SCAN+rVV10 without spin–orbit coupling or phonons, as the bare bands' conductivity masses, averaged over each edge's carriers at 300 K", "program": "The DFT code and BoltzTraP2 26.3.1", "known_error": "Without spin–orbit coupling, masses in compounds of Tl, Pb, Bi, Po or At can be far off, and in our tests on two lead chalcogenides were about four times the measured ones or more."}, "notes": ["A carrier's mass is the harmonic mean over directions.", "The distance to the next band is the least at one k-point, among the states within 0.1 eV of the edge.", "Spin–orbit coupling on its heavy atoms can change the masses markedly.", "Coordinates of k are in the reciprocal axes of the conventional cell.", "The remaining notes are on the crystal's structure and ground state.", "Without spin–orbit coupling, the gap in r²SCAN+rVV10 of a compound of Pb, Bi or Po can be far wider than the real one, as it is in PbTe and Bi₂Te₃.", "With spin–orbit coupling a gap in r²SCAN+rVV10 is usually too narrow, so it needn't be nearer the real one than the gap without."], "caution": "Some of these results are doubtful; see the notes after them.", "structure": {"cell": {"a": 8.21, "b": 4.203, "c": 9.238}, "sites": [["Bi", "4c", 0.1891, 0.25, 0.0913], ["Se", "4c", 0.0291, 0.25, 0.83], ["Cl", "4c", 0.148, 0.25, 0.4324]], "relaxed_in": "r²SCAN+rVV10", "starting_structure": "a calculated one from the Materials Project"}, "values": {"electron_mass_mₑ": 0.52, "electron_masses_by_direction_mₑ": {"along b": 0.27, "along a": 0.68, "along c": 1.8}, "electron_density_of_states_mass_mₑ": 1.6, "effective_density_of_conduction_states_at_300_K_per_cm3": 5e+19, "conduction_bottom_at": "near k = (0.4, 0, 0.3)", "distance_to_the_next_conduction_band_eV": 0.0, "hole_mass_mₑ": 2.4, "hole_masses_by_direction_mₑ": {"along b": 1.0, "along a": 7.3, "along c": 9.3}, "hole_density_of_states_mass_mₑ": 6.6, "effective_density_of_valence_states_at_300_K_per_cm3": 4.2e+20, "valence_top_at": "near k = (0.35, 0, 0.41)", "distance_to_the_next_valence_band_eV": 0.0}, "ground_state": {"method": "r²SCAN+rVV10", "program": "dft", "energy_above_hull_meV_per_atom": 0, "magnetic_order": "none"}, "notes_on_the_results": {"notes": ["HSE06 puts the valence top at zone-boundary point k = (0.5, 0, 0.5), so the holes' masses may differ from these.", "With spin–orbit coupling the conduction bottom is at Γ, so the electrons' masses may differ from these.", "With spin–orbit coupling the valence top is at Γ, so the holes' masses may differ from these."]}, "run_times": {"this_property": ["r²SCAN+rVV10 single point with band energies, 6 runs (12 atoms, 36 k-points): from 10 s (bands at 40 k-points) to 18 s (bands at 253 k-points) on 16 vCPUs (AMD EPYC), summing to 93 s.", "r²SCAN+rVV10 single point with band energies (12 atoms, 36 k-points, bands at 2 k-points): 8 s on 4 vCPUs (AMD EPYC).", "BoltzTraP2, band interpolation and Boltzmann transport (12 atoms, 6 bands, 716 irreducible k-points): 19 s on 4 vCPUs (AMD EPYC).", "Together these used 27 vCPU-minutes."]}}